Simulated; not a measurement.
{"formula": "DyNiBi", "space_group": "F-43m", "property": "Raman spectrum", "method": {"name": "harmonic modes at Γ, from force constants, Born charges and Raman tensors by perturbation theory in r²SCAN, with Placzek's formula for a powder's areas at 532 nm and 300 K, off resonance", "program": "Our DFT code, with our own scripts for the modes, their symmetries and their areas", "known_error": "In our tests on 40 insulators, half of 110 measured Raman lines were met within 1.4%, and nine in ten within 7%; the line of largest area was the one that is measured strongest in 8 of 10 crystals (whose spectra we took from memory), and no efficiency was set against a measured one."}, "notes": ["Strongest means of largest area. Widths aren't calculated, and a narrow line may stand taller.", "Only a few kinds of bond are examined in naming a mode's motion, so it may also stretch others.", "The vibrations are calculated without spin–orbit coupling, which can shift them with such heavy atoms.", "Our tests of these vibrations against measurement had no crystal with a partly filled 4f shell in the core.", "Stability away from Γ wasn't calculated.", "The remaining notes are on the crystal's structure and ground state.", "Dy is calculated as trivalent, with its 4f electrons held in the core, so their moment and levels are left out. Its PAW file is pslibrary's, regenerated with an added f projector that was set by agreement with VASP.", "Without spin–orbit coupling, the gap in r²SCAN of a compound of Pb, Bi or Po can be far wider than the real one, as it is in PbTe and Bi₂Te₃.", "The ground state's values with spin–orbit coupling are our DFT code's without it, plus the changes that VASP finds in r²SCAN, since our DFT code can't add it with our PAW files that hold 4f electrons in the core."], "caution": "Some of these results are doubtful; see the notes after them.", "structure": {"cell": {"a": 6.428}, "sites": [["Dy", "4a", 0, 0, 0], ["Ni", "4c", 0.25, 0.25, 0.25], ["Bi", "4b", 0.5, 0.5, 0.5]], "relaxed_in": "r²SCAN", "starting_structure": "a calculated one from the Materials Project"}, "values": {"lines_allowed_by_symmetry": 2, "strongest_line_cm-1": 166, "strongest_line_percent_of_area": 57, "strongest_line_efficiency_1e-9_per_cm_per_sr": 27000, "total_efficiency_1e-9_per_cm_per_sr": 47000, "lines": [{"frequency_cm-1": 135, "symmetry": "T2", "area_percent_of_strongest": 77, "kinetic_energy_and_motion": "Bi 49%, Dy 48%"}, {"frequency_cm-1": 166, "symmetry": "T2", "area_percent_of_strongest": 100, "kinetic_energy_and_motion": "Ni 84%; stretches Ni–Bi"}], "optical_modes_by_where_symmetry_allows_them": {"Raman and infrared": "2T2"}, "mean_electronic_permittivity": 19.79}, "ground_state": {"method": "r²SCAN", "program": "our DFT code", "energy_above_hull_meV_per_atom": 0, "magnetic_order_without_4f_moments": "none"}, "notes_on_the_results": {"notes": ["The line at 135 cm⁻¹ is 77% as strong as the strongest, so the calculation's error could make them change places.", "With a least direct gap of only 0.87 eV in r²SCAN, the Raman strengths are rough, and in our test a gap of 1.2 eV gave ZnO the wrong strongest line. They grow fast as a gap narrows, so any error in the gap shows in them, and a laser of 2.33 eV that is near the real gap, or above it, gives other strengths, by resonance.", "Polar modes are given at their transverse frequencies, with only the Raman area that is scattered within about 15 cm⁻¹ of those. Their longitudinal and oblique waves scatter at other frequencies, up to 177 cm⁻¹, and are left out of the lines, the total and the shares.", "The remaining notes are on the crystal's structure and ground state.", "The ground state's band edges weren't searched for again with spin–orbit coupling, so its gap with that may be too wide."]}, "run_times": {"this_property": ["Our DFT code, r²SCAN DFPT Γ-point phonons, permittivity and Born charges with their ground state (3 atoms, 7×7×7 k-mesh, 10×10×10 non-uniform k-mesh for the field's response in a reduced basis): 2.0 min on 4 vCPUs (AMD EPYC).", "Our DFT code, r²SCAN DFPT Raman tensors and χ⁽²⁾ with their ground state (3 atoms, 5×5×5 k-mesh, 8×8×8 non-uniform k-mesh for the field's response in a reduced basis): 95 s on 16 vCPUs (AMD EPYC).", "Together these used 34 vCPU-minutes."]}}